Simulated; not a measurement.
{"formula": "VNi2Rh", "space_group": "Pmmn", "property": "orbital make-up of the electronic states", "method": {"name": "r²SCAN, with Löwdin's projections of the states", "program": "our DFT code", "known_error": "In our tests on 61 crystals, our DFT code and VASP agreed within 0.05 eV on a centre and 1 point on a share nine times in ten, but another choice of orbitals often changes a share by 10 to 60% of itself, and typically moves a centre by 0.1 eV, or by 0.3 for an early metal's d and 0.7 for a metal's p."}, "notes": ["Our DFT code projects the states on free atoms' orbitals, made orthogonal by Löwdin's method, and our own script averages over energy, so counts and shares are approximate.", "A shell's centre is the mean energy of the middle 80% of its filled states, over all its element's atoms, and its marks are the means around their 10% and 90% points. Its count includes its share of the bonds, so a formally empty shell has one too.", "Energies are from the Fermi level, and states are counted down to −12 eV, or −17 for V 3d. A shell may have gaps between its marks, so its centre is a mean and needn't be a level. Weight in a distant band can pull a mark far out, and the centre too.", "Densities of states are of both spins, and are converged to about 5%, except beside narrow peaks and in dips. Those at the Fermi level are averaged over about 0.1 eV, so beside a steep edge they take in its tail.", "The rest of the states lies in shells that aren't named, such as most elements' outer s, or in no orbital, as between the atoms. Most metals' empty p shells aren't projected on, so their neighbours' counts and shares take in part of that weight."], "structure": {"origin_choice": 2, "cell": {"a": 4.104, "b": 5.092, "c": 4.5}, "sites": [["V", "2a", 0.25, 0.25, 0.1685], ["Ni", "4e", 0.25, 0.5004, 0.6565], ["Rh", "2b", 0.25, 0.75, 0.1626]], "relaxed_in": "r²SCAN", "starting_structure": "a calculated one from the Alexandria database"}, "values": {"filled_shells": {"V 3d": {"electrons_per_atom": 3.9, "centre_eV": -2.58, "lower_mark_eV": -5.1, "upper_mark_eV": -0.7}, "Ni 3d": {"electrons_per_atom": 8.8, "centre_eV": -2.21, "lower_mark_eV": -4.2, "upper_mark_eV": -0.8}, "Rh 4d": {"electrons_per_atom": 8.3, "centre_eV": -3.53, "lower_mark_eV": -5.3, "upper_mark_eV": -1.0}}, "states_at_the_fermi_level_per_eV_per_atom": 0.55, "mean_states_per_eV_per_atom_in_ranges_from_the_fermi_level": {"−1.5 to 0 eV": 1.35, "−0.3 to 0 eV": 0.48, "0 to 0.3 eV": 0.97, "0 to 1.5 eV": 1.27}, "shares_at_the_fermi_level_percent": {"V 3d": 39, "Ni 3d": 34, "Rh 4d": 18, "the rest": 9}, "states_at_the_fermi_level_per_eV_per_atom_of_its_element": {"V 3d": 0.87, "Ni 3d": 0.37, "Rh 4d": 0.39}}, "ground_state": {"method": "r²SCAN", "program": "our DFT code", "energy_above_hull_meV_per_atom": 6, "magnetic_order": "none"}, "notes_on_the_results": {"notes": ["Within 1.5 eV of the Fermi level the density of states, per eV and atom and averaged over about 0.1 eV, is highest (2.27) at −1.15 eV. It stays above half of that from −2.93 to −0.88 eV, which reaches beyond those 1.5 eV. Within 1.5 eV of the Fermi level it is lowest (0.41) at −0.10 eV."]}, "run_times": {"this_property": ["Our DFT code, r²SCAN single point with density of states (8 atoms, 504 k-points, 3,120-point k-mesh for the density of states): 15 s on 16 vCPUs (AMD EPYC)."]}}